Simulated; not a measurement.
{"property": "hyperfine couplings of a paramagnetic defect, as ESR and ENDOR would see them", "host": "wurtzite GaN", "formula": "GaN", "defect": "Ge on a site of Ga next to a vacancy of N", "symbol": "Ge_Ga–v_N", "charge": 1, "spin_S": "1/2", "method": "Every coupling is calculated by DFT, and not measured, in the plane-wave PAW program VASP 6.6.1 (a patched build), with the tensors as in Szász, Hornos, Marsman and Gali (Phys. Rev. B 88, 075202). Each is under its method's name: the screened hybrid HSE06; DD-PBE0, an unscreened hybrid with a share of 1/ε∞ = 0.184 of exact exchange (with ε∞ from r²SCAN in our DFT code); the meta-GGA r²SCAN; or the GGA PBEsol. With less exact exchange a trapped carrier tends to spread further. The cell has 156 sites, on r²SCAN's lattice from our DFT code, with one mean-value k-point, a cutoff of 405 eV and the PAW files Ga_d_GW, Ge_d_GW and N. The starting structure and the spin came from an earlier search over sites, shapes and spins, in r²SCAN and HSE06 in our DFT code. HSE06 relaxed it at that spin, aiming at forces under 0.05 eV/Å. Each method was then made self-consistent at that one structure and spin, from HSE06's orbitals. To show the one k-point's error, which is probably smaller in the hybrids, PBEsol was also run on a 2×2×2 Monkhorst–Pack mesh. The contact term includes VASP's perturbative term for the core's polarisation at N, which VASP finds with a GGA's potential in every method. It leaves out the frozen core's polarisation at Ga and Ge. The calculation is scalar-relativistic, with no spin–orbit coupling, and so has no g shift and no orbital term. It has no vibrations either. Nuclear spins, moments and abundances are from EasySpin's table, after Stone (IAEA INDC(NDS)-0658 and 0650).", "lab_check": "For nuclei other than transition-metal guests' own, the method passed its check against 73 measured couplings of 45 centres: HSE06's median error in a coupling's size was 7%, with 65 within 30%. DD-PBE0's was 7%, r²SCAN's 10% and PBEsol's 19%. HSE06's median error in 16 measured quadrupole couplings' sizes was 8%, and 58 of 71 centres had the point group of their source's model. Signs weren't checked, and many of the measured values were read from abstracts or from others' tables. Another 8 measured centres have no finished calculation.", "known_error": "In tests in HSE06 on a few centres, the largest coupling of the atom with the most spin changed by up to 7% in a cell twice as large (5 centres, in SiC, AlN, Si₃N₄ and HfO₂), by up to 3% with a higher cutoff and finer grids (9 centres), and by under 1% when relaxed further (10). In the first two of those tests, weaker couplings changed by up to 11% and 6%. All of those were at the Γ point. For five more centres in smaller cells of InGaZnO₄, In₂O₃ and ZnO, three of them at a mean-value point, the higher cutoff and finer grids changed none by over 4%. In narrower gaps the spin reaches further, and the errors are larger: for Se⁺ in Si, in PBEsol, 512 sites on a mesh changed the nearest Si's coupling by about 20%, and a weaker one by over a factor of two. Each PAW file was tested on a few small radicals or free ions, against all-electron X2C in PySCF in the same functional, with the coupling's operator by our own code. Each isotope below has VASP's error in a for the worst test with s-like spin, and for the worst with pure p or d spin, whose a comes from polarisation alone, where there was such a test. Those errors are percentages of the all-electron HSE06 value, and a positive one lies on the side away from zero. With p or d spin, much of r²SCAN's and PBEsol's difference from HSE06 in a is this error in the core's treatment, so b and the atoms' spins compare the functionals more fairly. The field gradients weren't tested in that way. Quadrupole couplings of B, Zn, Ga, Ge and In may be somewhat off. Searching 61 defects again, with three times the random moves, found a lower state at 7 of their 183 stable charges (4%).", "definitions": "Couplings are for H = S·A·I, with the state's whole spin S, and include the sign of the isotope's magnetic moment. The isotropic part a is the contact term. The axial part b is half of the dipolar principal value of largest size, so an axial tensor has a + 2b along its axis and a − b across it. At g = 2, 28.0 MHz splits a line by 1 mT. Vzz is the electric field gradient's principal value of largest size, and η is |Vxx − Vyy|/|Vzz|. In the methods other than HSE06, b and Vzz are from the principal values whose axes lie nearest to HSE06's. An atom's spin is the net spin, in electrons, of all the space that is nearer to it than to any other atom, so a vacancy's is shared among its neighbours. The parts by angular momentum are those within its PAW sphere, which misses much of a diffuse orbital and can take in some of a neighbour's. Places are in Å from the defect's middle. They and the axes are in the Cartesian frame of the primitive cell below. A small v is a vacancy.", "structure_in_HSE06": {"in_words": "One Ge lies on a 4-fold site of Ga, with 3 N at 1.92 Å. A 4-fold site of N is empty, 1.94 Å from the Ge.", "atoms_as_element_x_y_z_spin": ["Ge 0.00 0.00 -0.97 0.30", "N -1.55 -0.90 -1.66 0.07", "N 1.55 -0.89 -1.66 0.07", "N 0.00 1.79 -1.66 0.07", "Ga -1.56 -0.90 1.66 0.09", "Ga 1.56 -0.90 1.66 0.09", "Ga 0.00 1.81 1.67 0.09"]}, "spin_on_all_atoms_by_element": {"HSE06": {"Ga": 0.32, "Ge": 0.3, "N": 0.37}, "DD-PBE0": {"Ga": 0.32, "Ge": 0.3, "N": 0.38}, "r²SCAN": {"Ga": 0.31, "Ge": 0.3, "N": 0.39}, "PBEsol": {"Ga": 0.32, "Ge": 0.28, "N": 0.4}, "PBEsol on the mesh": {"Ga": 0.33, "Ge": 0.28, "N": 0.4}}, "isotopes": {"⁷³Ge": {"I": "9/2", "γ/2π_MHz/T": -1.49, "Q_barn": -0.19, "natural_abundance_percent": 7.73, "tests_on_radicals": {"with s-like spin": {"all_electron_a_in_HSE06_MHz": -209, "VASP's_error_percent": {"HSE06": -3, "r²SCAN": -4, "PBEsol": 0}}, "with pure p spin": {"all_electron_a_in_HSE06_MHz": -60.2, "VASP's_error_percent": {"HSE06": -12, "r²SCAN": -18, "PBEsol": 1}}, "VASP's_error_in_b_in_HSE06_percent": -1}}, "⁶⁹Ga": {"I": "3/2", "γ/2π_MHz/T": 10.248, "Q_barn": 0.171, "natural_abundance_percent": 60.108, "tests_on_radicals": {"with s-like spin": {"all_electron_a_in_HSE06_MHz": 1783, "VASP's_error_percent": {"HSE06": -1, "r²SCAN": -3, "PBEsol": 0}}, "with pure p spin": {"all_electron_a_in_HSE06_MHz": -310, "VASP's_error_percent": {"HSE06": 22, "r²SCAN": 31, "PBEsol": 5}}, "VASP's_error_in_b_in_HSE06_percent": -2}}, "¹⁴N": {"I": "1", "γ/2π_MHz/T": 3.078, "Q_barn": 0.02044, "natural_abundance_percent": 99.632, "tests_on_radicals": {"with s-like spin": {"all_electron_a_in_HSE06_MHz": 127, "VASP's_error_percent": {"HSE06": 2, "r²SCAN": 13, "PBEsol": 5}}, "with pure p spin": {"all_electron_a_in_HSE06_MHz": 26.2, "VASP's_error_percent": {"HSE06": 6, "r²SCAN": 67, "PBEsol": 22}}, "VASP's_error_in_b_in_HSE06_percent": 3}}}, "about_the_shells": "No symmetry was imposed on the runs. The approximate point group has those of the crystal's operations that keep the nearby atoms within 0.07 Å (0.2 Å in a flexible network, if its bonds match), and the main spins and their couplings within 15%, in HSE06 or on a mesh if one was run. Spins and tensors are averaged over it, since the supercell and its k-point often have less symmetry than the defect. Where they split like nuclei by more than that, the group found is too low. A shell is the nuclei of one element that lie about as far from the defect's middle and whose principal values match within about 5% of the largest, by symmetry or by chance. Its values are their mean, and its place, neighbours and axis are those of one of them. Only the defect's own atoms, those with the most spin and the most strongly coupled are given, and none that lies nearly as close to the defect's image in the next cell. The values are for one frozen structure, whose spin can be gathered on fewer atoms than ESR finds. A real centre that hops or tunnels between like distortions shows their average, and one on another of the host's sites may differ.", "approximate_point_group": "C3v", "shells": [{"nucleus": "⁷³Ge", "count": 1, "role": "the defect's own and the one with the most spin in HSE06", "place_Å": "0.00 0.00 -0.97", "neighbours": "3 N at 1.92 Å", "spin_on_each_atom": {"HSE06": 0.301, "DD-PBE0": 0.296, "r²SCAN": 0.298, "PBEsol": 0.278, "PBEsol on the mesh": 0.275}, "spin_in_its_sphere_in_HSE06": {"s": 0.12, "p": 0.115, "d": 0.001}, "isotropic_a_MHz": {"HSE06": -429, "DD-PBE0": -422, "r²SCAN": -427, "PBEsol": -399, "PBEsol on the mesh": -395}, "axial_b_MHz": {"HSE06": -13.7, "DD-PBE0": -13.3, "r²SCAN": -13.4, "PBEsol": -11.7, "PBEsol on the mesh": -11.6}, "principal_values_in_HSE06_MHz": [-456, -415, -415], "axis_of_b_in_HSE06": "0.00 0.00 1.00", "quadrupole_coupling_eQVzz/h_MHz": {"HSE06": 22.0, "DD-PBE0": 20.9, "r²SCAN": 21.9, "PBEsol": 17.3, "PBEsol on the mesh": 16.4}, "η_in_HSE06": 0.0}, {"nucleus": "⁶⁹Ga", "count": 3, "place_Å": "1.56 -0.90 1.67", "from_the_nearest_atom_with_the_most_spin_Å": 3.19, "neighbours": "3 N at 1.94 Å", "spin_on_each_atom": {"HSE06": 0.09, "DD-PBE0": 0.088, "r²SCAN": 0.086, "PBEsol": 0.085, "PBEsol on the mesh": 0.084}, "spin_in_its_sphere_in_HSE06": {"s": 0.014, "p": 0.024, "d": 0.006}, "isotropic_a_MHz": {"HSE06": 276, "DD-PBE0": 278, "r²SCAN": 294, "PBEsol": 289, "PBEsol on the mesh": 289}, "axial_b_MHz": {"HSE06": 16.5, "DD-PBE0": 16.4, "r²SCAN": 16.8, "PBEsol": 15.2, "PBEsol on the mesh": 15.1}, "principal_values_in_HSE06_MHz": [309, 260, 259], "axis_of_b_in_HSE06": "0.87 -0.50 0.01", "quadrupole_coupling_eQVzz/h_MHz": {"HSE06": 45.1, "DD-PBE0": 45.0, "r²SCAN": 43.4, "PBEsol": 44.0, "PBEsol on the mesh": 44.1}, "η_in_HSE06": 0.16}, {"nucleus": "⁶⁹Ga", "count": 3, "place_Å": "1.59 -0.92 -3.63", "from_the_nearest_atom_with_the_most_spin_Å": 3.23, "neighbours": "4 N at 1.94 to 1.97 Å", "spin_on_each_atom": {"HSE06": 0.008, "DD-PBE0": 0.008, "r²SCAN": 0.008, "PBEsol": 0.009, "PBEsol on the mesh": 0.009}, "spin_in_its_sphere_in_HSE06": {"s": 0.002, "p": 0.005, "d": 0.002}, "isotropic_a_MHz": {"HSE06": 33.9, "DD-PBE0": 35.4, "r²SCAN": 39.1, "PBEsol": 41.5, "PBEsol on the mesh": 46.4}, "axial_b_MHz": {"HSE06": 3.68, "DD-PBE0": 3.77, "r²SCAN": 3.92, "PBEsol": 3.95, "PBEsol on the mesh": 3.84}, "principal_values_in_HSE06_MHz": [41.2, 30.3, 30.0], "axis_of_b_in_HSE06": "0.25 -0.15 0.96", "quadrupole_coupling_eQVzz/h_MHz": {"HSE06": 11.5, "DD-PBE0": 11.4, "r²SCAN": 11.3, "PBEsol": 11.0, "PBEsol on the mesh": 11.1}, "η_in_HSE06": 0.05}, {"nucleus": "¹⁴N", "count": 3, "place_Å": "1.55 -0.89 -1.66", "from_the_nearest_atom_with_the_most_spin_Å": 1.92, "neighbours": "1 Ge at 1.92 Å and 3 Ga at 1.97 Å", "spin_on_each_atom": {"HSE06": 0.067, "DD-PBE0": 0.067, "r²SCAN": 0.069, "PBEsol": 0.067, "PBEsol on the mesh": 0.066}, "spin_in_its_sphere_in_HSE06": {"s": 0.008, "p": 0.043}, "isotropic_a_MHz": {"HSE06": 23.6, "DD-PBE0": 23.6, "r²SCAN": 25.7, "PBEsol": 23.4, "PBEsol on the mesh": 24.0}, "core's_part_of_a_in_HSE06_MHz": -2.9, "axial_b_MHz": {"HSE06": 3.32, "DD-PBE0": 3.33, "r²SCAN": 3.42, "PBEsol": 3.13, "PBEsol on the mesh": 3.05}, "principal_values_in_HSE06_MHz": [30.3, 20.4, 20.3], "axis_of_b_in_HSE06": "-0.62 0.36 0.70", "quadrupole_coupling_eQVzz/h_MHz": {"HSE06": 0.96, "DD-PBE0": 0.94, "r²SCAN": 0.93, "PBEsol": 0.84, "PBEsol on the mesh": 0.85}, "η_in_HSE06": 0.08}, {"nucleus": "¹⁴N", "count": 3, "place_Å": "1.59 -0.92 3.60", "from_the_nearest_atom_with_the_most_spin_Å": 4.93, "neighbours": "4 Ga at 1.94 to 1.95 Å", "spin_on_each_atom": {"HSE06": 0.041, "DD-PBE0": 0.041, "r²SCAN": 0.042, "PBEsol": 0.04, "PBEsol on the mesh": 0.038}, "spin_in_its_sphere_in_HSE06": {"s": 0.005, "p": 0.025}, "isotropic_a_MHz": {"HSE06": 15.4, "DD-PBE0": 15.2, "r²SCAN": 16.3, "PBEsol": 14.5, "PBEsol on the mesh": 15.1}, "core's_part_of_a_in_HSE06_MHz": -1.68, "axial_b_MHz": {"HSE06": 1.92, "DD-PBE0": 1.91, "r²SCAN": 2.01, "PBEsol": 1.8, "PBEsol on the mesh": 1.72}, "principal_values_in_HSE06_MHz": [19.3, 13.6, 13.5], "axis_of_b_in_HSE06": "0.43 -0.25 0.87", "quadrupole_coupling_eQVzz/h_MHz": {"HSE06": 0.42, "DD-PBE0": 0.42, "r²SCAN": 0.42, "PBEsol": 0.41, "PBEsol on the mesh": 0.43}, "η_in_HSE06": 0.03}, {"nucleus": "⁶⁹Ga", "count": 1, "place_Å": "0.00 0.00 4.24", "from_the_nearest_atom_with_the_most_spin_Å": 5.2, "neighbours": "4 N at 1.94 to 1.95 Å", "spin_on_each_atom": {"HSE06": 0.005, "DD-PBE0": 0.005, "r²SCAN": 0.003, "PBEsol": 0.005, "PBEsol on the mesh": 0.005}, "spin_in_its_sphere_in_HSE06": {"s": -0.001, "p": -0.002}, "isotropic_a_MHz": {"HSE06": -13.4, "DD-PBE0": -12.7, "r²SCAN": -13.7, "PBEsol": -9.84, "PBEsol on the mesh": -11.7}, "axial_b_MHz": {"HSE06": 0.38, "DD-PBE0": 0.39, "r²SCAN": 0.23, "PBEsol": 0.48, "PBEsol on the mesh": 0.52}, "principal_values_in_HSE06_MHz": [-13.7, -13.7, -12.6], "axis_of_b_in_HSE06": "0.00 0.00 1.00", "quadrupole_coupling_eQVzz/h_MHz": {"HSE06": -1.22, "DD-PBE0": -1.21, "r²SCAN": -0.93, "PBEsol": -1.2, "PBEsol on the mesh": -1.15}, "η_in_HSE06": 0.0}, {"nucleus": "⁶⁹Ga", "count": 6, "place_Å": "3.17 0.01 -0.99", "from_the_nearest_atom_with_the_most_spin_Å": 3.18, "neighbours": "4 N at 1.94 to 1.97 Å", "spin_on_each_atom": {"HSE06": 0.0, "DD-PBE0": 0.001, "r²SCAN": 0.0, "PBEsol": 0.001, "PBEsol on the mesh": 0.001}, "spin_in_its_sphere_in_HSE06": {"s": -0.001, "p": -0.001}, "isotropic_a_MHz": {"HSE06": -9.06, "DD-PBE0": -8.82, "r²SCAN": -9.58, "PBEsol": -8.3, "PBEsol on the mesh": -7.6}, "axial_b_MHz": {"HSE06": -0.38, "DD-PBE0": -0.36, "r²SCAN": -0.45, "PBEsol": -0.34, "PBEsol on the mesh": -0.34}, "principal_values_in_HSE06_MHz": [-9.83, -9.02, -8.35], "quadrupole_coupling_eQVzz/h_MHz": {"HSE06": 8.32, "DD-PBE0": 8.23, "r²SCAN": 7.98, "PBEsol": 7.85, "PBEsol on the mesh": 7.9}, "η_in_HSE06": 0.63}, {"nucleus": "¹⁴N", "count": 6, "place_Å": "-1.60 2.76 -4.22", "from_the_nearest_atom_with_the_most_spin_Å": 4.56, "neighbours": "4 Ga at 1.94 to 1.96 Å", "spin_on_each_atom": {"HSE06": 0.004, "DD-PBE0": 0.004, "r²SCAN": 0.004, "PBEsol": 0.005, "PBEsol on the mesh": 0.005}, "spin_in_its_sphere_in_HSE06": {"p": 0.002}, "isotropic_a_MHz": {"HSE06": 1.03, "DD-PBE0": 1.06, "r²SCAN": 1.26, "PBEsol": 1.24, "PBEsol on the mesh": 1.7}, "core's_part_of_a_in_HSE06_MHz": -0.17, "axial_b_MHz": {"HSE06": 0.2, "DD-PBE0": 0.21, "r²SCAN": 0.23, "PBEsol": 0.23, "PBEsol on the mesh": 0.21}, "principal_values_in_HSE06_MHz": [1.44, 0.84, 0.81], "axis_of_b_in_HSE06": "0.61 -0.30 0.74", "quadrupole_coupling_eQVzz/h_MHz": {"HSE06": -0.07, "DD-PBE0": -0.06, "r²SCAN": -0.06, "PBEsol": -0.06, "PBEsol on the mesh": -0.07}}], "agreement_between_methods": {"about": "Each is against HSE06. The overlap is 1 − Σ|s − s′|/Σ(|s| + |s′|) over all atoms, and is 1 where their spins are the same. The counts and the mean are over the shells above that have a principal value of 5 MHz or more in HSE06, and the mean is of the changes' sizes, in the principal value whose axis lies nearest to that of HSE06's largest.", "DD-PBE0": {"overlap_of_the_atoms'_spins": 0.99, "shells_with_the_same_sign_of_a": "7 of 7", "same_strongest_shell": true, "mean_change_in_the_largest_principal_value_percent": 2}, "r²SCAN": {"overlap_of_the_atoms'_spins": 0.98, "shells_with_the_same_sign_of_a": "7 of 7", "same_strongest_shell": true, "mean_change_in_the_largest_principal_value_percent": 6}, "PBEsol": {"overlap_of_the_atoms'_spins": 0.96, "shells_with_the_same_sign_of_a": "7 of 7", "same_strongest_shell": true, "mean_change_in_the_largest_principal_value_percent": 10}}, "host_crystal": {"space_group": "P6_3mc", "primitive_cell_Å": ["3.1839 0.0000 0.0000", "-1.5920 2.7574 0.0000", "0.0000 0.0000 5.1846"], "supercell_matrix": [[3, -1, 1], [-2, -3, 2], [1, -2, -2]], "nearest_image_Å": 12.6}, "run_times": ["a rough start in PBEsol or PBEsol+U, an HSE06 relaxation, and the couplings in HSE06 and then in the three other methods, and in PBEsol on a mesh, in VASP (155 atoms): 8,810 s on 32 vCPUs (Intel Xeon)."]}